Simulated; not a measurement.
{"formula": "Tl2GeSe3", "space_group": "P-1", "property": "electronic permittivity and Born charges", "method": {"name": "HSE06 perturbation theory, with the ions held, on the structure from r²SCAN+rVV10", "program": "dft", "known_error": "In our tests of HSE06 on 19 crystals without moments, the electronic permittivity was typically 2% from the measured one, and at worst 35% too low."}, "notes": ["The indices and the reflectance, at normal incidence, hold well below the gap and above the vibrations, and the polarisability is by Clausius and Mossotti's relation. A single permittivity is a mean over directions, and the single index and the reflectance follow from the mean electronic permittivity. The principal indices are listed lowest first, and the birefringence is their spread.", "Tensors have x along a and y in the plane of a and b, and a Born tensor is that of the atom at its site's listed position, with a row for each direction of the field. An element's sites are numbered in the structure's order.", "The structure's stability wasn't tested in HSE06.", "The values leave out spin–orbit coupling.", "The remaining notes are on the crystal's structure and ground state.", "The gap in r²SCAN+rVV10 is typically 20 to 30% too narrow, by our tests."], "caution": "Some of these results are doubtful; see the notes after them.", "structure": {"cell": {"a": 6.893, "b": 6.885, "c": 8.728, "alpha": 91.09, "beta": 110.97, "gamma": 113.61}, "sites": [["Tl", "2i", 0.1126, 0.4422, 0.3322], ["Tl", "2i", 0.2503, 0.1778, 0.8938], ["Ge", "2i", 0.4318, 0.0483, 0.3126], ["Se", "2i", 0.2245, 0.9656, 0.4932], ["Se", "2i", 0.2357, 0.7755, 0.0794], ["Se", "2i", 0.4842, 0.6025, 0.7353]], "relaxed_in": "r²SCAN+rVV10", "starting_structure": "a calculated one from the Materials Project"}, "values": {"electronic_permittivity": 8.06, "refractive_index": 2.84, "principal_refractive_indices": [2.706, 2.765, 3.037], "birefringence": 0.33, "reflectance_below_the_gap": 0.23, "electronic_polarisability_Å3_per_formula_unit": 29.2, "electronic_permittivity_tensor": [[7.45, 0.09, 0.2], [0.09, 7.74, -0.55], [0.2, -0.55, 9.0]], "born_charges_e": [{"site": "Tl1", "mean": 2.1, "tensor": [[2.14, -0.04, -0.11], [-0.09, 1.83, -0.08], [-0.1, -0.07, 2.33]]}, {"site": "Tl2", "mean": 2.05, "tensor": [[2.04, -0.03, 0], [-0.05, 1.75, -0.47], [-0.01, -0.46, 2.37]]}, {"site": "Ge", "mean": 2.58, "tensor": [[1.39, -0.24, 0.08], [-0.07, 2.85, -0.26], [0.18, -0.42, 3.49]]}, {"site": "Se1", "mean": -1.84, "tensor": [[-1.45, 0.07, 0.03], [-0.11, -1.59, 0.61], [0.05, 0.59, -2.49]]}, {"site": "Se2", "mean": -2.46, "tensor": [[-2.21, 0.05, 0.11], [0.09, -2.51, 0.4], [0.08, 0.11, -2.65]]}, {"site": "Se3", "mean": -2.43, "tensor": [[-1.91, 0.19, -0.11], [0.23, -2.34, -0.2], [-0.2, 0.26, -3.04]]}]}, "ground_state": {"method": "r²SCAN+rVV10", "program": "dft", "energy_above_hull_meV_per_atom": 0, "magnetic_order": "none"}, "notes_on_the_results": {"notes": ["Where the gap without exact exchange is narrow or closed, as it is here, HSE06's electronic permittivity can be far off."]}, "run_times": {"this_property": ["HSE06 single point (12 atoms, 36 k-points): 46 s on 16 vCPUs (Intel Xeon).", "HSE06 DFPT permittivity and Born charges with their ground state (12 atoms, 36 k-points, further k-points of its own for the field's response): 6.7 min on 32 vCPUs (Intel Xeon).", "Together these used 3.8 vCPU-hours."]}}